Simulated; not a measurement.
{"formula": "Ag3CuS2", "space_group": "I4_1/amd", "property": "the gap in a hybrid made for molecules, with unscreened exchange at long range", "method": {"name": "a long-range corrected hybrid, starting from the crystal as relaxed in r²SCAN", "program": "dft", "settings": {"hybrid": "CAM-B3LYP"}, "run_in": "CAM-B3LYP", "as_run": ["The DFT code calculated the crystal as relaxed in r²SCAN, with no atom moved, in CAM-B3LYP, which has 19% exact exchange at short range and 65% at long range, with parameters fitted to molecules."], "in_general": "CAM-B3LYP (Yanai et al., 2004) and LC-ωPBE (Vydrov and Scuseria, 2006) lack a crystal's screening. Spin–orbit coupling and zero-point motion are left out. Allowing for those, in our tests CAM-B3LYP's gaps were 1 to 3 eV too wide in semiconductors and main-group oxides, and LC-ωPBE's 4 to 5, reaching 5 and 7 with partly filled d shells. CAM-B3LYP was within about 1 eV in alkali halides and alkaline-earth fluorides. The DFT code gives the levels and the moments. Our own scripts find the band edges, taking levels between the k-mesh's points from a like hybrid of shorter range."}, "notes": ["The DFT code calculated the crystal as relaxed in r²SCAN, with no atom moved, in CAM-B3LYP, which has 19% exact exchange at short range and 65% at long range, with parameters fitted to molecules."], "values": {"band_gap_by_CAM-B3LYP_in_eV": 3.52}, "structure": {"origin_choice": 2, "cell": {"a": 8.537, "c": 12.064}, "sites": [["Ag", "8c", 0, 0, 0], ["Ag", "16g", 0.3153, 0.5653, 0.875], ["Cu", "8e", 0, 0.25, 0.2245], ["S", "16h", 0, -0.0023, 0.2131]], "relaxed_in": "r²SCAN", "starting_structure": "a measured one from the Crystallography Open Database"}, "notes_on_the_results": {"notes": ["Band gap (CAM-B3LYP): 3.52 eV, direct, at Γ. r²SCAN's own gap is 0.47 eV, and direct."]}, "run_times": {"this_calculation": ["CAM-B3LYP single point (24 atoms, 75 k-points): 3.5 min on 16 vCPUs (AMD EPYC).", "The DFT code, double-range-separated hybrid single point with band energies (24 atoms, 75 k-points, bands at 4 k-points): 2.3 min on 32 vCPUs (AMD EPYC).", "Together these used 2.2 vCPU-hours."]}}